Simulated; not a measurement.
{"formula": "Mn7SiO12", "space_group": "I4_1/acd", "property": "relaxed structure and ground state", "method": {"name": "vdW-DF3-opt2", "program": "VASP 6.6.1", "in_general": "The crystal is relaxed with density functional theory in VASP, a plane-wave PAW code, using vdW-DF3-opt2, a nonlocal van der Waals functional, with spin. DFT starts from a learned potential's guess (PET-MAD or PET-OMat) where that lies near the starting structure, and from the starting structure too where the guess goes far. A few collinear magnetic orders are tried wherever a moment survives, and the relaxation keeps the starting symmetry unless such an order lowers it. All this is at 0 K, for perfectly ordered crystals, without zero-point energy, spin–orbit coupling or a Hubbard U. VASP gives the energies, forces and stresses, and our own optimiser moves the atoms and the cell, with the stress corrected for the finite cutoff.", "caveats": ["This functional's exchange is a GGA's, which makes a magnetic insulator's gap far too narrow, or closes it. In our test rev-vdW-DF2 gave NiCl₂ 1.0 eV, where HSE06 gave 4.2."]}, "notes": ["This functional's exchange is a GGA's, which makes a magnetic insulator's gap far too narrow, or closes it. In our test rev-vdW-DF2 gave NiCl₂ 1.0 eV, where HSE06 gave 4.2."], "values": {"volume_Å3_per_atom": 10.37, "density_g_per_cm3": 4.84, "formation_energy_eV_per_atom": -1.961, "band_gap_eV": 0.14, "least_direct_gap_eV": 0.14, "magnetic_order": "antiferromagnetic", "net_spin_moment_μB_per_formula_unit": 0.0, "largest_atomic_spin_moment_μB": 3.84}, "structure": {"origin_choice": 2, "cell": {"a": 9.448, "c": 18.592}, "sites": [["Mn", "8b", 0, 0.25, 0.125], ["Mn", "16c", 0, 0, 0], ["Mn", "16e", 0.0359, 0, 0.25], ["Mn", "16f", 0.2308, 0.4808, 0.125], ["Si", "8a", 0, 0.25, 0.375], ["O", "32g", 0.0739, 0.1302, 0.9259], ["O", "32g", 0.0967, 0.1027, 0.6934], ["O", "32g", 0.1476, 0.0681, 0.0564]], "relaxed_in": "vdW-DF3-opt2", "starting_structure": "a measured one from the Crystallography Open Database", "before_relaxation": {"space_group": "I4_1/acd", "origin_choice": 2, "cell": {"a": 9.427, "c": 18.695}, "sites": [["Mn", "8b", 0, 0.25, 0.125], ["Mn", "16c", 0, 0, 0], ["Mn", "16e", 0.0337, 0, 0.25], ["Mn", "16f", 0.2326, 0.4826, 0.125], ["Si", "8a", 0, 0.25, 0.375], ["O", "32g", 0.078, 0.134, 0.9254], ["O", "32g", 0.105, 0.1003, 0.6961], ["O", "32g", 0.1452, 0.0734, 0.0568]]}}, "measured": ["Measured at an unlisted temperature: a = 9.427 Å and c = 18.695 Å (Miletich et al., Physics and Chemistry of Minerals, 1998; COD 9006542). The relaxed volume is 0.1% smaller. In the measured cell, the relaxed fractional coordinates put every atom within 0.10 Å of its measured place."], "notes_on_the_results": {"notes": ["Relaxed Mn₇SiO₁₂: space group I4_1/acd, 80 atoms in the primitive cell, 10.37 Å³ per atom, 4.84 g/cm³", "Neighbours: Mn1 has 8 O (4 at 2.10 and 4 at 2.55 Å). Mn2 and Mn4 have 6 O (4 at 1.86 to 1.98 and 2 at 2.25 to 2.27 Å) [MnO₆ octahedron, uneven bonds, angles 81 to 101°]. Mn3 has 6 O (2 at 1.90, 2 at 1.98 and 2 at 2.30 Å). Si has 4 O at 1.63 Å [SiO₄ tetrahedron]. O1 has 1 Si at 1.63 Å and 3 Mn (1 at 1.98, 1 at 2.25 and 1 at 2.30 Å). O2 has 4 Mn at 1.90 to 2.27 Å. O3 has 4 Mn (3 at 1.86 to 1.98 and 1 at 2.55 Å). The shortest Mn–Mn distance is 3.08 Å and Mn–Si 3.31 Å.", "Formation energy: −1.961 eV per atom, from antiferromagnetic fcc Mn (space group Fm-3m, not its usual form), Si (space group Fd-3m) and O₂ molecules.", "Magnetism: antiferromagnetic, with no net moment. Spins are parallel out to 3.11 Å, and opposed in half of the Mn2–Mn4 pairs at 3.19 Å and in half of the Mn3–Mn4 pairs at 3.21 Å. The moments within atomic spheres, whose radii are about 0.4 of each atom's shortest bond and so grow with it, are Mn1 ±3.84; Mn2 ±3.03; Mn3 ±3.22 and ±3.03; Mn4 ±3.15; O1 ±0.09 and ±0.02; O2 0.00; O3 0.00 μB. A doubled cell would be over our limit of 80 atoms, so spins that are one cell apart were parallel in every start.", "This is the lowest state found from 11 collinear starts. On the structure relaxed from parallel spins, rougher runs with fewer k-points give the states these energies in meV per Mn, by the share of pairs that are opposed: this order (none of Mn1–Mn4 at 3.08 Å, none of Mn2–Mn3 at 3.11 Å, half of Mn2–Mn4 at 3.20 Å, half at 3.47 Å and none of Mn4–Mn4 at 4.69 Å), −26; none of Mn1–Mn4 at 3.08 Å, none of Mn2–Mn3 at 3.11 Å, half of Mn2–Mn4 at 3.20 Å, half at 3.47 Å and all of Mn4–Mn4 at 4.69 Å, −25; none of Mn1–Mn4 at 3.08 Å, all of Mn2–Mn3 at 3.11 Å, all of Mn2–Mn4 at 3.20 Å, all at 3.47 Å and none of Mn4–Mn4 at 4.69 Å, −22; all of Mn1–Mn4 at 3.08 Å, all of Mn2–Mn3 at 3.11 Å, all of Mn2–Mn4 at 3.20 Å, all at 3.47 Å and none of Mn4–Mn4 at 4.69 Å, −12.9; parallel, 0. With each relaxed and with the full k-points, this state lies 34 meV per Mn below parallel spins. The list leaves out further states, from −15.4 up.", "This order shifts atoms by up to 0.08 Å, which is averaged out in the structure above. Before that averaging, half of Mn1 has 8 O (4 at 2.10, 2 at 2.46 and 2 at 2.65 Å) and half has 8 O (4 at 2.09 to 2.10 and 4 at 2.54 to 2.57 Å); half of Mn2 has 6 O (4 at 1.85 to 1.98 and 2 at 2.25 to 2.27 Å) and half has 6 O (4 at 1.85 to 1.98 and 2 at 2.25 to 2.29 Å); half of Mn3 has 6 O (2 at 1.89, 2 at 1.98 and 2 at 2.30 Å) and half has 6 O (4 at 1.91 to 1.99 and 2 at 2.30 Å).", "Band gap (vdW-DF3-opt2): 0.14 eV, direct, at a point near k = (0.34, 0.34, 0.11). The valence bands are as high at the zone-boundary point k = (0.5, 0.5, 0), to within 0.01 eV. Here k is in the reciprocal axes of the conventional cell."]}, "run_times": {"this_calculation": ["The learned potential PET-OMat, first guess at the structure, which DFT may not use (80 atoms): 14 s on 4 vCPUs (AMD EPYC).", "VASP, vdW-DF3-opt2 single point, 18 runs (80 atoms, spin-polarised): from 17 min (9 k-points, light settings) to 87 min (4×4×4 k-mesh) on 32 vCPUs, summing to 11 h.", "The learned potential PET-OMat, finite-difference Hessian to precondition DFT's relaxation, 4 runs (80 atoms): 17 to 34 s each on 4 vCPUs (AMD EPYC), summing to 88 s.", "VASP, vdW-DF3-opt2 relaxation, 4 runs (80 atoms, spin-polarised): from 1.8 h (16 k-points, 4 steps) to 2.7 h (16 k-points, 5 steps) on 32 vCPUs, summing to 9.6 h.", "VASP, vdW-DF3-opt2 single point with band energies (80 atoms, 32 k-points, bands at 105 k-points, spin-polarised): 8.1 h on 32 vCPUs (AMD EPYC).", "Together these used 909 vCPU-hours."]}}